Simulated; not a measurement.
{"formula": "ScHfCoRh", "space_group": "F-43m", "property": "plasma frequency and Fermi velocity", "method": {"name": "r²SCAN", "program": "The DFT code and BoltzTraP2 26.3.1", "known_error": "In our tests on 28 metals, its plasma frequencies missed the measured ones by 13% in the median and were mostly too high, most of all in the magnets Fe and FeSn, at 1.7 and 2.6 times the measured."}, "notes": ["BoltzTraP2 interpolated the bands from 120 irreducible k-points. The sums over the Fermi surface are at 300 K, without spin–orbit coupling. The plasma frequency is Drude's, unscreened. All electrons are taken to have one mean free path λ, which isn't calculated. Correlations that make electrons heavier are left out.", "These are the figures of the magnetic order that is given, and can change much with that order.", "The remaining notes are on the crystal's structure and ground state.", "r²SCAN puts the magnetic metals Cr, Fe and Co too low in energy beside many of their compounds, so one that has been made can seem unstable, most of all where that element is among its competing phases.", "r²SCAN can give a metal moments that are too large, or that the real one lacks, and can choose the wrong order."], "structure": {"cell": {"a": 6.408}, "sites": [["Sc", "4a", 0, 0, 0], ["Hf", "4b", 0.5, 0.5, 0.5], ["Co", "4c", 0.25, 0.25, 0.25], ["Rh", "4d", 0.75, 0.75, 0.75]], "relaxed_in": "r²SCAN", "starting_structure": "a calculated one from the Alexandria database"}, "values": {"plasma_frequency_eV": 4.28, "rms_fermi_velocity_1e5_m_per_s": 5.69, "resistivity_times_mean_free_path_1e-16_ohm_m2": 16.1, "spin_polarisation_of_current_percent": 92}, "ground_state": {"method": "r²SCAN", "program": "dft", "energy_above_hull_meV_per_atom": 65, "magnetic_order": "ferromagnetic"}, "notes_on_the_results": {"notes": ["The mean plasma frequency is 4.19 eV for the majority spin and 0.88 eV for the minority spin, which add in squares. In these sums the two spins have 0.30 and 0.06 states per eV and atom, with root-mean-square velocities of 6.08 and 2.92 × 10⁵ m/s. With one relaxation time, the current's spin polarisation is 92%, in favour of the majority spin."]}, "run_times": {"this_property": ["r²SCAN single point with band energies, 2 runs (4 atoms, 3,456 k-points, spin-polarised): 31 s (bands at 47 k-points) and 37 s (bands at 120 k-points) on 4 vCPUs (AMD EPYC).", "r²SCAN single point with band energies (4 atoms, 3,456 k-points, bands at 320 k-points, spin-polarised): 20 s on 16 vCPUs (AMD EPYC).", "BoltzTraP2, band interpolation and Boltzmann transport, 2 runs (4 atoms, 8 bands): 11 s (47 irreducible k-points) and 12 s (120 irreducible k-points) on 4 vCPUs (AMD EPYC).", "Together these used 11 vCPU-minutes."]}}